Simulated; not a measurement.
{"formula": "C7H4BrNO3", "space_group": "P2_1/c", "property": "refractive index and optical absorption", "method": {"name": "r²SCAN+rVV10 by independent particles, moved to HSE06's gap, without excitons, local fields, phonons or spin–orbit coupling", "program": "dft", "known_error": "In our tests on three crystals of molecules or rare-gas atoms the refractive index was 6 to 9% too high, partly because their relaxed cells are denser than the measured ones."}, "notes": ["Local fields, which are strong in a molecule or a molecular ion, would lower the index most along its bonds, and can halve the birefringence, though they hardly changed a carbonate's.", "The onsets rest on HSE06's gap, which is too narrow in such crystals, and leave out excitons, which lower a real edge and so take back much of that error, or reverse it. In our two tests, that gap lay 0.3 and 0.4 eV above the measured edge of absorption.", "Coordinates of k are in the reciprocal axes of the conventional cell.", "The remaining notes are on the crystal's structure and ground state.", "In a crystal of molecules, the gap in r²SCAN+rVV10 was typically 35 to 45% narrower than by G₀W₀ in our tests."], "values": {"refractive_index_at_long_wavelengths": 1.87, "electronic_permittivity": 3.48, "refractive_index_at_589_nm": 1.94, "refractive_index_at_589_nm_by_polarisation": {"along a": 1.79, "along b": 1.93, "perpendicular to the ab plane": 2.07}, "birefringence_at_long_wavelengths": 0.246, "birefringence_at_589_nm": 0.28, "abbe_number": 16, "onset_of_direct_absorption_at_1_per_μm_eV": 3.58, "onset_above_band_gap_eV": 0.1, "onset_of_direct_absorption_at_10_per_μm_eV": 3.91, "direct_absorption_at_589_nm_per_μm": 0, "efficiency_of_an_ideal_solar_cell_0.5_μm_thick_by_direct_absorption_percent": 0.9}, "structure": {"cell": {"a": 7.877, "b": 6.18, "c": 14.827, "beta": 91.62}, "sites": [["C", "4e", 0.1179, 0.2549, 0.4231], ["C", "4e", 0.1369, 0.2256, 0.3314], ["C", "4e", 0.1519, 0.1437, 0.5827], ["C", "4e", 0.1848, 0.1069, 0.4861], ["C", "4e", 0.2271, 0.0483, 0.3013], ["C", "4e", 0.2776, 0.571, 0.9562], ["C", "4e", 0.2994, 0.5946, 0.8636], ["H", "4e", 0.0482, 0.1071, 0.9476], ["H", "4e", 0.0817, 0.1611, 0.7832], ["H", "4e", 0.2101, 0.0276, 0.6305], ["H", "4e", 0.2448, 0.0209, 0.2301], ["O", "4e", 0.0655, 0.2073, 0.1089], ["O", "4e", 0.3469, 0.6425, 0.2572], ["O", "4e", 0.4665, 0.1817, 0.134], ["N", "4e", 0.3998, 0.7295, 0.3266], ["Br", "4e", 0.3523, 0.7145, 0.5388]], "relaxed_in": "r²SCAN+rVV10", "starting_structure": "a measured one from the Crystallography Open Database"}, "ground_state": {"method": "r²SCAN+rVV10", "program": "dft", "energy_above_hull_meV_per_atom": 519, "magnetic_order": "none"}, "notes_on_the_results": {"notes": ["Every transition is moved up by 0.99 eV, which makes the least direct gap 3.58 eV, as in HSE06. The band gap in HSE06 is 3.48 eV, and without phonons nothing is absorbed between the two.", "The transition across r²SCAN+rVV10's least direct gap, at a point near k = (0.5, 0.4, 0), is weak: its Kane energy 2|p|²/m is 0.05 eV, as a mean over polarisations. Several states lie at each end, and the Kane energy is summed over those at one end. The first transition at that point whose mean Kane energy is 1 eV or more lies 0.79 eV higher.", "Some polarisation reaches 1 per μm at 3.58 eV, and at 3.68 eV all of them do, a spread of 0.10 eV. The first polarisation lies nearly perpendicular to the ab plane and the last at 4° from a, 87° apart.", "Up to 11 eV, the mean ε₂, smoothed by 0.1 eV, has 6 peaks, of which the lowest in energy and the most prominent are 3.8 at 4.4 eV, 4.4 at 5.0 eV, 4.3 at 6.0 eV and 2.3 at 9.9 eV.", "The remaining notes are on the crystal's structure and ground state.", "Its volume ends 7% smaller than in the measured structure from which it began. The calculation leaves out thermal and zero-point expansion."]}, "run_times": {"this_property": ["HSE06 single point with band energies (64 atoms, 18 k-points, bands at 8 k-points): 64 s on 32 vCPUs (Intel Xeon).", "r²SCAN+rVV10 single point with independent-particle optics (64 atoms, 24 k-points, 12-point k-mesh for the optics, 290 bands, k·p interpolation between the k-points): 81 s on 16 vCPUs (Intel Xeon).", "r²SCAN+rVV10 single point with independent-particle optics (64 atoms, 24 k-points, 1 k-point for the optics, 93 empty bands): 34 s on 16 vCPUs (AMD EPYC).", "Together these used 65 vCPU-minutes."]}}